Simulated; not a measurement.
{"formula": "RbKCrS3", "space_group": "C2/c", "property": "relaxed structure and formation energy", "method": {"name": "r²SCAN+rVV10", "program": "dft"}, "notes": ["A learned potential took the relaxation's first steps, and DFT finished it. No distortion of lower symmetry was looked for, except any that an order of spins or orbitals brings, so the crystal may be unstable against one.", "The hull is built from a list of measured and predicted phases of these elements, in the same method. Most of those were relaxed by a learned potential and then loosely by DFT, which in a few left the potential's cell as it was.", "In our tests the cohesive energies of 22 transition metals missed by 0.4 eV per atom on average, and a compound carries its elements' errors in proportion.", "A label such as S1 counts that element's sites, in the structure's order.", "Our list of phases has no other structure of this formula, so none was compared.", "Without a U, the gap in r²SCAN+rVV10 of a compound with moments on an open d shell can be several times too narrow.", "r²SCAN+rVV10 can choose the wrong magnetic order, or give one to a crystal that really has none."], "caution": "Some of these results are doubtful; see the notes after them.", "values": {"formation_energy_eV_per_atom": -1.146, "energy_above_hull_meV_per_atom": 78, "cohesive_energy_eV_per_atom": 3.6, "band_gap_eV": 0.59, "gap_is_direct": true, "least_direct_gap_eV": 0.59, "density_g_per_cm3": 2.87, "volume_Å3_per_atom": 26.27, "magnetic_order": "ferromagnetic", "kind_of_order_is_decided_in_this_method": false, "net_moment_μB_per_formula_unit": 2.0, "dimensions_of_bonding": 3, "is_polar": false, "nearest_neighbours_Å": {"Cr–S": 2.2, "K–S": 2.98, "Rb–S": 3.33}, "neighbours": {"Rb": "8 S at 3.33 to 3.74 Å", "K": "5 S (1 at 2.98, 2 at 3.02 and 2 at 3.10 Å)", "Cr": "5 S (1 at 2.20, 2 at 2.23 and 2 at 2.42 Å) [CrS₅ trigonal bipyramid]", "S1": "1 Cr at 2.20 Å, 1 K at 2.98 Å and 4 Rb (2 at 3.33 and 2 at 3.62 Å)", "S2": "2 Cr at 2.23 and 2.42 Å (96° apart), 2 K at 3.02 and 3.10 Å and 2 Rb at 3.51 and 3.74 Å"}, "shortest_distances_of_other_pairs_Å": {"Cr–Cr": 3.45, "Rb–K": 3.91}, "lowest_mixture_of_other_formulas": [{"formula": "KCrS2", "space_group": "R-3m", "share_of_atoms": 0.556, "formation_energy_eV_per_atom": -1.281, "structure_is_from": "the Materials Project"}, {"formula": "Rb4CrS4", "space_group": "P-43n", "share_of_atoms": 0.25, "formation_energy_eV_per_atom": -1.259, "structure_is_by_analogy": true}, {"formula": "Rb2S3", "space_group": "Cmc2_1", "share_of_atoms": 0.139, "formation_energy_eV_per_atom": -0.976, "structure_is_from": "the Materials Project"}, {"formula": "K2S2", "space_group": "P-62m", "share_of_atoms": 0.056, "formation_energy_eV_per_atom": -1.119, "structure_is_from": "the Materials Project"}], "energy_above_that_mixture_meV_per_atom": 78}, "structure": {"cell": {"a": 7.05, "b": 14.393, "c": 6.468, "beta": 106.11}, "sites": [["Rb", "4e", 0, 0.2494, 0.25], ["K", "4e", 0, 0.5981, 0.25], ["Cr", "4e", 0, 0.9581, 0.25], ["S", "4e", 0, 0.8053, 0.25], ["S", "8f", 0.2042, 0.0429, 0.5048]], "relaxed_in": "r²SCAN+rVV10", "before_relaxation": {"source": "a calculated one from the Alexandria database", "space_group": "C2/c", "cell": {"a": 7.316, "b": 14.464, "c": 6.548, "beta": 103.36}, "sites": [["Rb", "4e", 0, 0.2395, 0.25], ["K", "4e", 0, 0.5924, 0.25], ["Cr", "4e", 0, 0.9567, 0.25], ["S", "4e", 0, 0.8043, 0.25], ["S", "8f", 0.1961, 0.0386, 0.4978]]}}, "notes_on_the_results": {"notes": ["Through its 5 S, Cr shares edges with 2 Cr. That count leaves out Rb and K.", "The formation energy is relative to bcc Rb, bcc K, antiferromagnetic bcc Cr and orthorhombic S₈.", "The magnetic order is undecided, since the lowest states are too close to rank with confidence.", "The gap depends on the order: in r²SCAN+rVV10 and on the same k-points, another state, with opposed spins and no net moment, has a gap that is 0.07 eV wider.", "The band gap is direct, at Γ. Both edges of the gap belong to the majority spin. The valence bands are as high at a point near k = (0, 0.33, 0), to within 0.01 eV. Here k is in the reciprocal axes of the conventional cell."], "on_the_method": {"known_error": "On compounds with a large volume per atom in our tests, it missed measured formation enthalpies by 0.06 eV per atom and volumes by 1.7% on average. Its competing phases and elements may have used any of our builds. Put on one zero, their energies agreed within 0.13 meV per atom in nine of ten, but about one magnetic run in fifty ended in another state."}}, "run_times": {"relaxation_and_ground_state": ["The learned potential PET-OMat, first guess at the structure, which DFT may not use (12 atoms): 15 s on 4 vCPUs (AMD EPYC).", "r²SCAN+rVV10 single point, 5 runs (12 atoms): from 11 s (36 k-points, light settings) to 38 s (36 k-points, spin-polarised, light settings) on 4 vCPUs (Intel Xeon), summing to 2.1 min.", "r²SCAN+rVV10 single point, 14 runs (spin-polarised): from 5 s (12 atoms, 48 k-points, light settings) to 39 s (24 atoms, 80 k-points) on 16 vCPUs, summing to 3.6 min.", "r²SCAN+rVV10 relaxation (12 atoms, 60 k-points, spin-polarised, 7 steps): 26 s on 16 vCPUs (Intel Xeon).", "r²SCAN+rVV10 single point with band energies, 2 runs (12 atoms, 160 k-points, spin-polarised): 16 s (bands at 14 k-points) and 29 s (bands at 147 k-points) on 16 vCPUs (Intel Xeon).", "Together these used 86 vCPU-minutes."]}}